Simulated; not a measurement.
{"series": "XPS lines: P in place of the Si on the dangling bonds in a stack of SiO₂ on strained Si₀.₇₅Ge₀.₂₅(110)", "what_changes": "the site. The atom with the hole differs too, as each member says", "about": "These values are gathered from the members' own records, and the series may have further members that aren't given here. A pair of members is compared in the methods that have both. The methods disagree on it if two put it in opposite orders, each by more than any stated margin, and it's otherwise too close to tell if one is within that margin. Signs are counted likewise. A percentage is null where the mean size is within the margin. Agreement between methods doesn't show that they're right.", "quantities": [{"quantity": "the change that the defect makes in an atom's O 1s binding energy, in eV, with the defect in charge 0", "methods_and_checks": ["XPS binding energies by ΔSCF in VASP 6.6.1, with plane waves to 420 eV and PAW potentials, in the screened hybrid HSE06, the meta-GGA r²SCAN and the GGA PBEsol, each self-consistent. A binding energy is the total energy with one core electron taken from one atom, less the ground state's, with the atoms held. The valence electrons relax about the hole. The hole is spherical and has no spin, and the other core electrons are frozen, so there are no multiplets, spin–orbit splittings, satellites or widths. The structures were relaxed beforehand in our DFT code's HSE06. The runs have the one k-point (¼, ¼, ¼). The electron leaves the cell, and the hole's periodic images are removed by this study's own solution of Komsa and Pasquarello's model, with the layers' calculated optical permittivities. That leaves a lone hole at its nearest interface, with the thick layer on each side going on for ever, and with any layer of under 8.5 Å between them as it is. No layer has free carriers. The defect has the lowest form that a search found near its site, from starts that were built by rule or proposed by learned potentials. It's named as it was built, and its bonds show what it became. Only a few of the added and near atoms have a hole. Most near ones were picked for a bond to an added atom or for the largest change of their potential in our DFT code, so they aren't typical. Each charge has the spin that a search for lower electronic states found in our DFT code, and keeps it with the hole. Of the charges that stayed at the defect, those given are up to three that HSE06 has lowest as the Fermi level crosses the gap of Si₀.₇₅Ge₀.₂₅, with the one at its top, and the neutral one of a bare O vacancy. None under −4 was tried, and those over +4 only for some impurities and added protons. The defect's own images are removed by that model too, with static permittivities, and its cell is lined up with the clean stack at the far atoms. Each binding energy is calculated as a difference from the same line in a gas, and put on an absolute scale by the measured O 1s at 539.9 eV in H₂O (as given in Huang, J. Chem. Theory Comput., 20, 7990, 2024). A shift uses no measured value. The valence edge of Si₀.₇₅Ge₀.₂₅ is its bulk's, at the layer's middle in the clean stack, in each functional's own bands, and a crystal's includes spin–orbit coupling. Its distance from this cell's last filled level is our DFT code's, with r²SCAN's for PBEsol. A measurement from the Fermi level is higher by that level's height over the edge. Against measurements, this study's HSE06 values (r²SCAN's at metals) were off on average by 0.32 eV (28.4%) in 55 shifts of atoms at interfaces or defects (with the right sign in 50 of the 51 of 0.3 eV or more), 0.33 eV (12.1%) in 16 shifts between layers (with the right sign in 16 of the 16 of 0.3 eV or more) and 0.42 eV (42% of a typical shift of 1 eV) in 38 lines counted from another element's or from a metal's Fermi level. Our marks are 25% with nine right signs in ten for each of the first two groups, and 0.5 eV for the third. By those, the first misses. Without GeO₂'s values, whose miss led us to change Ge's PAW file, the first group was 0.29 eV (26.6%) off, and the first misses. 49 more measured values have no calculated one. A measured peak's assignment to a bonding is itself often inferred, and some were measured on another shell, as Ga's and Ge's 3d. Of the shifts in the first two groups, O's 12 were 0.50 eV (32.1%) off. As a test of the frozen core, HSE06's shifts between gas molecules were set against all-electron ΔSCF in PySCF: O 1s was, on average over 15 shifts, 0.02 eV (1%) off. Each value is one atom's, in one small model, and atoms of one bonding differ by a few tenths of an eV in a glass. The core is frozen but for the hole."], "members": [{"member": "a dangling bond on Si, backed by three O, with P in place of the Si (built at H127 and Si126), 4.3 Å into the amorphous SiO₂ from interface 2: O172, bonded to the added P, with bonds to one P and one Si", "HSE06": 0.0, "r²SCAN": 0.01, "PBEsol": 0.02}, {"member": "a dangling bond on Si, backed by three O, with P in place of the Si (built at H127 and Si126), 4.3 Å into the amorphous SiO₂ from interface 2: O208, bonded to the added P, with bonds to one P and one Si", "HSE06": 0.0, "r²SCAN": 0.01, "PBEsol": 0.01}, {"member": "a dangling bond on Si, backed by two O and one Si, with P in place of the Si (built at H123 and Si122), 1.5 Å into the amorphous SiO₂ from interface 1: O228, bonded to the added P, with bonds to one P and one Si", "HSE06": 0.12, "r²SCAN": 0.14, "PBEsol": 0.15}], "agreement": {"margin": 0.1, "all methods": {"on_each_member's_sign": {"agree": 1, "disagree": 0, "too_close_to_tell": 2}, "on_each_pair's_order": {"agree": 2, "disagree": 0, "too_close_to_tell": 1}}, "r²SCAN against HSE06": {"on_each_member's_sign": {"agree": 1, "disagree": 0, "too_close_to_tell": 2}, "on_each_pair's_order": {"agree": 2, "disagree": 0, "too_close_to_tell": 1}, "mean_difference": 0.0133, "mean_absolute_difference_as_percent_of_the_mean_size": null, "mean_absolute_difference_in_changes_between_members_as_percent_of_their_mean_size": null}, "PBEsol against HSE06": {"on_each_member's_sign": {"agree": 1, "disagree": 0, "too_close_to_tell": 2}, "on_each_pair's_order": {"agree": 2, "disagree": 0, "too_close_to_tell": 1}, "mean_difference": 0.02, "mean_absolute_difference_as_percent_of_the_mean_size": null, "mean_absolute_difference_in_changes_between_members_as_percent_of_their_mean_size": null}}}, {"quantity": "the added atom's P 2p₃/₂ binding energy from the valence edge of Si₀.₇₅Ge₀.₂₅, in eV, with the defect in charge 0", "methods_and_checks": ["XPS binding energies by ΔSCF in VASP 6.6.1, with plane waves to 420 eV and PAW potentials, in the screened hybrid HSE06, the meta-GGA r²SCAN and the GGA PBEsol, each self-consistent. A binding energy is the total energy with one core electron taken from one atom, less the ground state's, with the atoms held. The valence electrons relax about the hole. The hole is spherical and has no spin, and the other core electrons are frozen, so there are no multiplets, spin–orbit splittings, satellites or widths. The structures were relaxed beforehand in our DFT code's HSE06. The runs have the one k-point (¼, ¼, ¼). The electron leaves the cell, and the hole's periodic images are removed by this study's own solution of Komsa and Pasquarello's model, with the layers' calculated optical permittivities. That leaves a lone hole at its nearest interface, with the thick layer on each side going on for ever, and with any layer of under 8.5 Å between them as it is. No layer has free carriers. The defect has the lowest form that a search found near its site, from starts that were built by rule or proposed by learned potentials. It's named as it was built, and its bonds show what it became. Only a few of the added and near atoms have a hole. Most near ones were picked for a bond to an added atom or for the largest change of their potential in our DFT code, so they aren't typical. Each charge has the spin that a search for lower electronic states found in our DFT code, and keeps it with the hole. Of the charges that stayed at the defect, those given are up to three that HSE06 has lowest as the Fermi level crosses the gap of Si₀.₇₅Ge₀.₂₅, with the one at its top, and the neutral one of a bare O vacancy. None under −4 was tried, and those over +4 only for some impurities and added protons. The defect's own images are removed by that model too, with static permittivities, and its cell is lined up with the clean stack at the far atoms. Each binding energy is calculated as a difference from the same line in a gas, and put on an absolute scale by the measured P 2p₃/₂ at 136.87 eV in PH₃ (as given in Perry, J. Am. Chem. Soc., 97, 4899, 1975, on an old scale that is probably about 0.2 eV low). A shift uses no measured value. The valence edge of Si₀.₇₅Ge₀.₂₅ is its bulk's, at the layer's middle in the clean stack, in each functional's own bands, and a crystal's includes spin–orbit coupling. Its distance from this cell's last filled level is our DFT code's, with r²SCAN's for PBEsol. A measurement from the Fermi level is higher by that level's height over the edge. Against measurements, this study's HSE06 values (r²SCAN's at metals) were off on average by 0.32 eV (28.4%) in 55 shifts of atoms at interfaces or defects (with the right sign in 50 of the 51 of 0.3 eV or more), 0.33 eV (12.1%) in 16 shifts between layers (with the right sign in 16 of the 16 of 0.3 eV or more) and 0.42 eV (42% of a typical shift of 1 eV) in 38 lines counted from another element's or from a metal's Fermi level. Our marks are 25% with nine right signs in ten for each of the first two groups, and 0.5 eV for the third. By those, the first misses. Without GeO₂'s values, whose miss led us to change Ge's PAW file, the first group was 0.29 eV (26.6%) off, and the first misses. 49 more measured values have no calculated one. A measured peak's assignment to a bonding is itself often inferred, and some were measured on another shell, as Ga's and Ge's 3d. As a test of the frozen core, HSE06's shifts between gas molecules were set against all-electron ΔSCF in PySCF: P 2p was, on average over 2 shifts, 0.44 eV (8%) too large. Each value is one atom's, in one small model, and atoms of one bonding differ by a few tenths of an eV in a glass. The core is frozen but for the hole."], "members": [{"member": "a dangling bond on Si, backed by three O, with P in place of the Si (built at H127 and Si126), 4.3 Å into the amorphous SiO₂ from interface 2: P232, added, with bonds to three O", "HSE06": 132.97, "r²SCAN": 133.11, "PBEsol": 133.04}, {"member": "a dangling bond on Si, backed by two O and one Si, with P in place of the Si (built at H123 and Si122), 1.5 Å into the amorphous SiO₂ from interface 1: P232, added, with bonds to two O and one Si", "HSE06": 131.18, "r²SCAN": 131.34, "PBEsol": 131.39}], "agreement": {"margin": 0.1, "all methods": {"on_each_member's_sign": {"agree": 2, "disagree": 0}, "on_each_pair's_order": {"agree": 1, "disagree": 0}}, "r²SCAN against HSE06": {"on_each_member's_sign": {"agree": 2, "disagree": 0}, "on_each_pair's_order": {"agree": 1, "disagree": 0}, "mean_difference": 0.15, "mean_absolute_difference_as_percent_of_the_mean_size": 0.1, "mean_absolute_difference_in_changes_between_members_as_percent_of_their_mean_size": 1.1}, "PBEsol against HSE06": {"on_each_member's_sign": {"agree": 2, "disagree": 0}, "on_each_pair's_order": {"agree": 1, "disagree": 0}, "mean_difference": 0.14, "mean_absolute_difference_as_percent_of_the_mean_size": 0.1, "mean_absolute_difference_in_changes_between_members_as_percent_of_their_mean_size": 7.8}}}]}